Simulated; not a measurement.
{"material": "monolayer ZrSe₃ on RhTe₂", "family": "contacts to monolayer semiconductors", "design": {"channel": "ZrSe3", "contact": "RhTe2", "face": null}, "system": "monolayer ZrSe₃ on RhTe₂", "channel": "ZrSe₃", "contact": "RhTe₂", "contact_structure": "1T", "contact_face": "(0001)", "method": "One unstrained sheet on a slab of the contact, relaxed in r²SCAN+rVV10 by our DFT code, with 0.1 eV of Gaussian smearing, from a structure that the learned potential PET-MAD had chosen and relaxed. The free sheet's HSE06 band edges, with spin–orbit shifts from r²SCAN in VASP, are placed by the electrostatic potential at the sheet's innermost atoms. The values are the cells' weighted mean.", "check_against_measurements": {"summary": "Against published spectra of 18 monolayers on clean conductors (such as those of Bruix et al.), hole barriers were 0.20 eV off (root mean square, and 0.64 at worst), and the change from one channel to another 0.13 eV off, while three monolayer transistors' electron barriers (Xing et al. and Liu et al.) were 0.16 to 0.63 eV under the calculated ones. The change from one contact to another is much less sure: in those spectra it was 0.23 eV off, no better than predicting no change (0.20), and in devices, mostly of thicker flakes that were calculated as one sheet, it was 0.34 eV off against 0.42, a gain that rests on one laboratory's series, with only 5 of 14 large calculated changes measured at half their size or more. One more measured contact gave no result, as its relaxation didn't settle. A later comparison, with one spectrum each of MoSSe, WSSe, PtTe₂, phosphorene, arsenene and PbI₂ (such as that of Sakano et al.), was worse: their hole barriers were 0.38 eV off (0.73 for phosphorene), and a change of channel 0.41 eV, against 0.73 for predicting none. Beyond those, only the dichalcogenides of Mo and W, PtSe₂, InSe and GaSe were compared. The other properties, the metallic compounds and most of the other contacts weren't.", "properties": {"electron barrier": {"bar": "missed, with an error of 0.23 eV in a change of contact in spectra, against 0.20 for predicting no change, though it met the bar in devices and, over all the spectra, for a change of channel", "least_change_taken_as_resolved": "0.45 eV"}, "hole barrier": {"bar": "missed, with an error of 0.23 eV in a change of contact in spectra, against 0.20 for predicting no change, though it met the bar in devices and, over all the spectra, for a change of channel", "least_change_taken_as_resolved": "0.45 eV"}}, "failed": {"a barrier's change between two contacts, against spectra": "an error in a change of 0.23 eV, against a bar of 0.40 and 0.20 for predicting no change, though it beat that against devices"}}, "limits": "This is an ideal, clean and static contact to an undoped sheet, unlike a metal that is evaporated straight onto one. The free sheet's edges are moved rigidly, which leaves out the contact's screening of the gap and the mixing of their states. Barriers read from transistors can be far lower. Only pure Fe, Co and Ni have spin, and no charge density wave is looked for, though a contact's free top layer can relax into one. The sheet can shift one thin slab's work function by up to about 0.3 eV.", "definitions": "The electron barrier is the sheet's conduction edge less the Fermi level, and the hole barrier the Fermi level less its valence edge. The spacing is between the two facing planes of atoms. The work of separation parts the two without letting either relax.", "free_sheet": {"structure": "ZrSe₃ type", "lattice_A": [3.761, 5.448], "ionisation_energy_eV": 5.752, "electron_affinity_eV": 4.528}, "values": {"electron_barrier_eV": 0.545, "hole_barrier_eV": 0.679, "work_function_of_slab_underside_eV": 5.186, "vacuum_level_change_on_adding_sheet_eV": -0.109, "rigid_work_of_separation_J_per_m2": 0.3, "spacing_between_outer_planes_A": 3.505}, "cells": [{"contact_thickness": "2 layers", "contact_strains": [0.0222, -0.0256], "area_A2": 225.4, "weight": 1, "values": {"electron_barrier_eV": 0.545, "hole_barrier_eV": 0.679, "work_function_of_slab_underside_eV": 5.186, "vacuum_level_change_on_adding_sheet_eV": -0.109, "rigid_work_of_separation_J_per_m2": 0.3, "spacing_between_outer_planes_A": 3.505}, "largest_force_eV_per_A": 0.056, "structure_from_learned_potential": {"cell_A": [[3.761, 5.448, 0.0], [-26.327, 21.793, 0.0], [0.0, 0.0, 31.971]], "symbols": ["Zr", "Zr", "Se", "Se", "Se", "Se", "Se", "Se", "Zr", "Zr", "Se", "Se", "Se", "Se", "Se", "Se", "Zr", "Zr", "Se", "Se", "Se", "Se", "Se", "Se", "Zr", "Zr", "Se", "Se", "Se", "Se", "Se", "Se", "Zr", "Zr", "Se", "Se", "Se", "Se", "Se", "Se", "Zr", "Zr", "Se", "Se", "Se", "Se", "Se", "Se", "Zr", "Zr", "Se", "Se", "Se", "Se", "Se", "Se", "Zr", "Zr", "Se", "Se", "Se", "Se", "Se", "Se", "Zr", "Zr", "Se", "Se", "Se", "Se", "Se", "Se", "Zr", "Zr", "Se", "Se", "Se", "Se", "Se", "Se", "Zr", "Zr", "Se", "Se", "Se", "Se", "Se", "Se", "Te", "Te", "Te", "Te", "Te", "Te", "Te", "Te", "Te", "Te", "Te", "Te", "Te", "Te", "Te", "Te", "Te", "Rh", "Rh", "Rh", "Rh", "Rh", "Rh", "Rh", "Rh", "Rh", "Rh", "Rh", "Rh", "Rh", "Rh", "Rh", "Rh", "Rh", "Te", "Te", "Te", "Te", "Te", "Te", "Te", "Te", "Te", "Te", "Te", "Te", "Te", "Te", "Te", "Te", "Te", "Te", "Te", "Te", "Te", "Te", "Te", "Te", "Te", "Te", "Te", "Te", "Te", "Te", "Te", "Te", "Te", "Te", "Rh", "Rh", "Rh", "Rh", "Rh", "Rh", "Rh", "Rh", "Rh", "Rh", "Rh", "Rh", "Rh", "Rh", "Rh", "Rh", "Rh", "Te", "Te", "Te", "Te", "Te", "Te", "Te", "Te", "Te", "Te", "Te", "Te", "Te", "Te", "Te", "Te", "Te"], "positions_A": [[-43.579, 46.04, 23.289], [-41.707, 48.76, 20.325], [-43.577, 47.589, 18.661], [-41.709, 47.205, 24.942], [-43.579, 49.935, 18.66], [-41.696, 50.311, 24.914], [-43.579, 48.765, 22.296], [-41.693, 51.491, 21.291], [-39.824, 40.589, 23.313], [-37.954, 43.307, 20.345], [-39.836, 42.12, 18.717], [-37.948, 41.756, 24.962], [-39.845, 44.467, 18.676], [-37.946, 44.859, 24.933], [-39.832, 43.311, 22.315], [-37.946, 46.035, 21.315], [-39.825, 46.036, 23.305], [-37.957, 48.759, 20.337], [-39.821, 47.603, 18.65], [-37.949, 47.204, 24.951], [-39.848, 49.947, 18.704], [-37.947, 50.308, 24.923], [-39.83, 48.759, 22.307], [-37.936, 51.486, 21.301], [-36.054, 40.591, 23.329], [-34.184, 43.31, 20.363], [-36.056, 42.15, 18.675], [-34.172, 41.76, 24.971], [-36.082, 44.496, 18.735], [-34.182, 44.86, 24.942], [-36.068, 43.31, 22.326], [-34.173, 46.037, 21.33], [-32.265, 35.154, 23.329], [-30.385, 37.881, 20.358], [-32.26, 36.699, 18.718], [-30.38, 36.317, 24.969], [-32.282, 39.048, 18.711], [-30.388, 39.419, 24.948], [-32.268, 37.876, 22.334], [-30.393, 40.603, 21.343], [-32.28, 40.598, 23.334], [-30.397, 43.323, 20.366], [-32.273, 42.133, 18.749], [-30.394, 41.763, 24.971], [-32.31, 44.484, 18.732], [-30.405, 44.864, 24.951], [-32.288, 43.318, 22.334], [-30.406, 46.043, 21.34], [-28.494, 35.159, 23.321], [-26.607, 37.887, 20.354], [-28.479, 36.737, 18.686], [-26.608, 36.32, 24.957], [-28.503, 39.085, 18.761], [-26.615, 39.421, 24.943], [-28.494, 37.881, 22.328], [-26.617, 40.61, 21.334], [-24.736, 29.71, 23.292], [-22.853, 32.438, 20.321], [-24.724, 31.283, 18.657], [-22.858, 30.87, 24.936], [-24.727, 33.63, 18.692], [-22.85, 33.975, 24.919], [-24.725, 32.436, 22.304], [-22.853, 35.165, 21.302], [-24.731, 35.16, 23.302], [-22.845, 37.893, 20.334], [-24.706, 36.71, 18.704], [-22.85, 36.32, 24.945], [-24.741, 39.056, 18.688], [-22.844, 39.424, 24.931], [-24.721, 37.885, 22.318], [-22.857, 40.614, 21.318], [-21.002, 24.252, 23.286], [-19.125, 26.977, 20.313], [-20.991, 25.811, 18.653], [-19.128, 25.415, 24.934], [-21.002, 28.156, 18.665], [-19.116, 28.522, 24.91], [-20.992, 26.978, 22.295], [-19.112, 29.705, 21.285], [-20.987, 29.706, 23.282], [-19.105, 32.432, 20.319], [-20.963, 31.267, 18.651], [-19.114, 30.868, 24.932], [-20.982, 33.612, 18.677], [-19.098, 33.973, 24.912], [-20.977, 32.431, 22.297], [-19.102, 35.16, 21.29], [0.265, 7.569, 15.337], [0.064, 3.731, 15.332], [-0.119, -0.085, 15.343], [-3.073, 9.794, 15.256], [-3.291, 5.948, 15.276], [-6.354, 12.052, 15.219], [-6.594, 8.184, 15.26], [-9.616, 14.312, 15.217], [-9.861, 10.466, 15.204], [-12.856, 16.612, 15.232], [-13.12, 12.752, 15.242], [-16.147, 18.873, 15.326], [-16.378, 15.02, 15.259], [-19.481, 21.126, 15.336], [-19.69, 17.281, 15.314], [-22.872, 23.34, 15.365], [-23.055, 19.494, 15.365], [-1.972, 7.789, 13.904], [-2.182, 3.943, 13.916], [1.38, 5.576, 13.951], [-5.312, 10.025, 13.849], [-5.528, 6.182, 13.864], [-8.587, 12.311, 13.806], [-8.823, 8.448, 13.831], [-11.859, 14.595, 13.82], [-12.119, 10.732, 13.833], [-15.123, 16.89, 13.87], [-15.364, 13.023, 13.833], [-18.408, 19.139, 13.925], [-14.891, 20.722, 13.902], [-21.763, 21.349, 13.972], [-18.194, 22.974, 13.933], [-25.126, 23.545, 13.952], [-21.556, 25.172, 13.96], [-0.871, 5.79, 12.547], [-1.063, 1.959, 12.563], [-23.822, 25.394, 12.581], [-4.218, 8.024, 12.494], [-4.429, 4.178, 12.515], [-7.544, 10.294, 12.441], [-7.774, 6.426, 12.472], [-10.84, 12.58, 12.438], [-7.308, 14.176, 12.446], [-14.108, 14.892, 12.455], [-10.594, 16.46, 12.44], [-17.388, 17.144, 12.516], [-13.862, 18.746, 12.475], [-20.677, 19.387, 12.56], [-17.145, 20.993, 12.527], [-24.021, 21.57, 12.578], [-20.47, 23.195, 12.576], [0.442, 7.692, 9.794], [0.221, 3.846, 9.794], [0.0, 0.0, 9.794], [-2.876, 9.935, 9.794], [-3.097, 6.089, 9.794], [-6.195, 12.178, 9.794], [-6.416, 8.333, 9.794], [-9.513, 14.422, 9.794], [-9.734, 10.576, 9.794], [-12.832, 16.665, 9.794], [-13.053, 12.819, 9.794], [-16.151, 18.909, 9.794], [-16.372, 15.063, 9.794], [-19.469, 21.152, 9.794], [-19.69, 17.306, 9.794], [-22.788, 23.396, 9.794], [-23.009, 19.55, 9.794], [-1.844, 7.905, 8.418], [-2.065, 4.06, 8.418], [1.475, 5.662, 8.418], [-5.162, 10.149, 8.418], [-5.384, 6.303, 8.418], [-8.481, 12.392, 8.418], [-8.702, 8.546, 8.418], [-11.799, 14.636, 8.418], [-12.021, 10.79, 8.418], [-15.118, 16.879, 8.418], [-15.339, 13.033, 8.418], [-18.437, 19.122, 8.418], [-14.897, 20.725, 8.418], [-21.755, 21.366, 8.418], [-18.215, 22.968, 8.418], [-25.074, 23.609, 8.418], [-21.534, 25.212, 8.418], [-0.811, 5.876, 7.0], [-1.032, 2.03, 7.0], [-23.82, 25.425, 7.0], [-4.13, 8.119, 7.0], [-4.351, 4.273, 7.0], [-7.448, 10.362, 7.0], [-7.67, 6.516, 7.0], [-10.767, 12.606, 7.0], [-7.227, 14.208, 7.0], [-14.086, 14.849, 7.0], [-10.546, 16.452, 7.0], [-17.404, 17.093, 7.0], [-13.864, 18.695, 7.0], [-20.723, 19.336, 7.0], [-17.183, 20.938, 7.0], [-24.041, 21.579, 7.0], [-20.502, 23.182, 7.0]]}, "structure_after_dft": {"cell_A": [[3.761, 5.448, 0.0], [-26.327, 21.793, 0.0], [0.0, 0.0, 31.971]], "symbols": ["Zr", "Zr", "Se", "Se", "Se", "Se", "Se", "Se", "Zr", "Zr", "Se", "Se", "Se", "Se", "Se", "Se", "Zr", "Zr", "Se", "Se", "Se", "Se", "Se", "Se", "Zr", "Zr", "Se", "Se", "Se", "Se", "Se", "Se", "Zr", "Zr", "Se", "Se", "Se", "Se", "Se", "Se", "Zr", "Zr", "Se", "Se", "Se", "Se", "Se", "Se", "Zr", "Zr", "Se", "Se", "Se", "Se", "Se", "Se", "Zr", "Zr", "Se", "Se", "Se", "Se", "Se", "Se", "Zr", "Zr", "Se", "Se", "Se", "Se", "Se", "Se", "Zr", "Zr", "Se", "Se", "Se", "Se", "Se", "Se", "Zr", "Zr", "Se", "Se", "Se", "Se", "Se", "Se", "Te", "Te", "Te", "Te", "Te", "Te", "Te", "Te", "Te", "Te", "Te", "Te", "Te", "Te", "Te", "Te", "Te", "Rh", "Rh", "Rh", "Rh", "Rh", "Rh", "Rh", "Rh", "Rh", "Rh", "Rh", "Rh", "Rh", "Rh", "Rh", "Rh", "Rh", "Te", "Te", "Te", "Te", "Te", "Te", "Te", "Te", "Te", "Te", "Te", "Te", "Te", "Te", "Te", "Te", "Te", "Te", "Te", "Te", "Te", "Te", "Te", "Te", "Te", "Te", "Te", "Te", "Te", "Te", "Te", "Te", "Te", "Te", "Rh", "Rh", "Rh", "Rh", "Rh", "Rh", "Rh", "Rh", "Rh", "Rh", "Rh", "Rh", "Rh", "Rh", "Rh", "Rh", "Rh", "Te", "Te", "Te", "Te", "Te", "Te", "Te", "Te", "Te", "Te", "Te", "Te", "Te", "Te", "Te", "Te", "Te"], "positions_A": [[-43.578, 46.042, 23.278], [-41.7, 48.756, 20.339], [-43.58, 47.586, 18.694], [-41.707, 47.217, 24.917], [-43.553, 49.936, 18.685], [-41.694, 50.317, 24.907], [-43.578, 48.767, 22.32], [-41.693, 51.491, 21.289], [-39.825, 40.591, 23.305], [-37.944, 43.305, 20.361], [-39.837, 42.109, 18.772], [-37.948, 41.767, 24.943], [-39.816, 44.459, 18.689], [-37.948, 44.868, 24.931], [-39.826, 43.316, 22.343], [-37.944, 46.034, 21.313], [-39.824, 46.04, 23.295], [-37.946, 48.762, 20.35], [-39.82, 47.599, 18.688], [-37.947, 47.217, 24.928], [-39.829, 49.949, 18.739], [-37.946, 50.317, 24.918], [-39.824, 48.76, 22.332], [-37.933, 51.485, 21.298], [-36.056, 40.592, 23.327], [-34.178, 43.307, 20.387], [-36.061, 42.136, 18.723], [-34.169, 41.769, 24.954], [-36.05, 44.487, 18.762], [-34.186, 44.867, 24.942], [-36.067, 43.31, 22.36], [-34.172, 46.035, 21.334], [-32.268, 35.152, 23.316], [-30.39, 37.878, 20.369], [-32.284, 36.699, 18.752], [-30.381, 36.324, 24.944], [-32.278, 39.05, 18.733], [-30.39, 39.422, 24.945], [-32.271, 37.876, 22.363], [-30.398, 40.599, 21.343], [-32.282, 40.597, 23.327], [-30.399, 43.322, 20.385], [-32.29, 42.125, 18.802], [-30.391, 41.77, 24.949], [-32.294, 44.476, 18.761], [-30.407, 44.869, 24.952], [-32.287, 43.318, 22.371], [-30.41, 46.039, 21.345], [-28.499, 35.156, 23.31], [-26.614, 37.883, 20.368], [-28.502, 36.733, 18.712], [-26.61, 36.327, 24.931], [-28.498, 39.082, 18.796], [-26.619, 39.424, 24.936], [-28.503, 37.876, 22.354], [-26.622, 40.606, 21.329], [-24.741, 29.708, 23.282], [-22.856, 32.429, 20.331], [-24.753, 31.27, 18.692], [-22.863, 30.877, 24.914], [-24.723, 33.62, 18.721], [-22.855, 33.979, 24.914], [-24.732, 32.432, 22.327], [-22.858, 35.159, 21.299], [-24.736, 35.157, 23.289], [-22.851, 37.892, 20.347], [-24.731, 36.703, 18.754], [-22.855, 36.328, 24.919], [-24.744, 39.053, 18.704], [-22.849, 39.427, 24.925], [-24.729, 37.885, 22.343], [-22.864, 40.609, 21.313], [-21.001, 24.253, 23.276], [-19.12, 26.977, 20.322], [-21.011, 25.806, 18.696], [-19.127, 25.424, 24.911], [-20.997, 28.156, 18.698], [-19.115, 28.528, 24.908], [-20.988, 26.978, 22.321], [-19.114, 29.702, 21.287], [-20.989, 29.705, 23.277], [-19.106, 32.431, 20.34], [-20.972, 31.256, 18.702], [-19.114, 30.877, 24.909], [-20.972, 33.605, 18.699], [-19.102, 33.977, 24.908], [-20.986, 32.431, 22.324], [-19.106, 35.156, 21.291], [0.259, 7.575, 15.258], [0.056, 3.742, 15.263], [-0.13, -0.081, 15.282], [-3.072, 9.797, 15.196], [-3.289, 5.95, 15.216], [-6.351, 12.039, 15.152], [-6.593, 8.179, 15.181], [-9.613, 14.313, 15.148], [-9.862, 10.456, 15.142], [-12.873, 16.59, 15.176], [-13.122, 12.739, 15.162], [-16.167, 18.846, 15.254], [-16.402, 15.002, 15.209], [-19.501, 21.11, 15.277], [-19.71, 17.251, 15.252], [-22.887, 23.331, 15.289], [-23.071, 19.487, 15.295], [-1.973, 7.792, 13.839], [-2.186, 3.947, 13.856], [1.378, 5.582, 13.888], [-5.302, 10.018, 13.782], [-5.519, 6.177, 13.806], [-8.586, 12.307, 13.754], [-8.821, 8.44, 13.77], [-11.862, 14.588, 13.759], [-12.11, 10.725, 13.758], [-15.146, 16.862, 13.816], [-15.383, 13.01, 13.789], [-18.434, 19.117, 13.877], [-14.916, 20.696, 13.841], [-21.775, 21.338, 13.906], [-18.22, 22.96, 13.884], [-25.143, 23.55, 13.896], [-21.576, 25.172, 13.91], [-0.867, 5.795, 12.496], [-1.064, 1.966, 12.509], [-23.828, 25.393, 12.532], [-4.213, 8.02, 12.436], [-4.424, 4.18, 12.458], [-7.538, 10.293, 12.395], [-7.761, 6.424, 12.421], [-10.829, 12.58, 12.389], [-7.304, 14.165, 12.391], [-14.117, 14.867, 12.415], [-10.595, 16.456, 12.399], [-17.405, 17.12, 12.481], [-13.877, 18.715, 12.438], [-20.693, 19.364, 12.52], [-17.168, 20.971, 12.492], [-24.03, 21.568, 12.538], [-20.482, 23.191, 12.538], [0.442, 7.692, 9.823], [0.221, 3.846, 9.823], [0.0, 0.0, 9.823], [-2.876, 9.935, 9.823], [-3.097, 6.089, 9.823], [-6.195, 12.178, 9.823], [-6.416, 8.333, 9.823], [-9.513, 14.422, 9.823], [-9.734, 10.576, 9.823], [-12.832, 16.665, 9.823], [-13.053, 12.819, 9.823], [-16.151, 18.909, 9.823], [-16.372, 15.063, 9.823], [-19.469, 21.152, 9.823], [-19.69, 17.306, 9.823], [-22.788, 23.396, 9.823], [-23.009, 19.55, 9.823], [-1.844, 7.905, 8.458], [-2.065, 4.06, 8.458], [1.475, 5.662, 8.458], [-5.162, 10.149, 8.458], [-5.384, 6.303, 8.458], [-8.481, 12.392, 8.458], [-8.702, 8.546, 8.458], [-11.799, 14.636, 8.458], [-12.021, 10.79, 8.458], [-15.118, 16.879, 8.458], [-15.339, 13.033, 8.458], [-18.437, 19.122, 8.458], [-14.897, 20.725, 8.458], [-21.755, 21.366, 8.458], [-18.215, 22.968, 8.458], [-25.074, 23.609, 8.458], [-21.534, 25.212, 8.458], [-0.811, 5.876, 7.044], [-1.032, 2.03, 7.044], [-23.82, 25.425, 7.044], [-4.13, 8.119, 7.044], [-4.351, 4.273, 7.044], [-7.448, 10.362, 7.044], [-7.67, 6.516, 7.044], [-10.767, 12.606, 7.044], [-7.227, 14.208, 7.044], [-14.086, 14.849, 7.044], [-10.546, 16.452, 7.044], [-17.404, 17.093, 7.044], [-13.864, 18.695, 7.044], [-20.723, 19.336, 7.044], [-17.183, 20.938, 7.044], [-24.041, 21.579, 7.044], [-20.502, 23.182, 7.044]]}}], "notes_on_the_results": {"notes": ["the contact's top layer has distorted, by up to 0.11 Å, as in a charge density wave that fits this cell or by the sheet's pull, while the slab's bottom was held flat, so the barriers and the step in the vacuum level include any change that this makes in the contact"]}, "run_times": ["starting structure from the learned potential PET-MAD (190 atoms): 68 s on 16 vCPUs (Intel Xeon).", "r²SCAN+rVV10 relaxation in our DFT code (190 atoms): 6,591 s on 60 vCPUs (AMD EPYC).", "r²SCAN+rVV10 single point in our DFT code (190 atoms): 547 s on 60 vCPUs (AMD EPYC).", "r²SCAN+rVV10 single points on the whole and its two parts in our DFT code (190 atoms): 571 s on 60 vCPUs (AMD EPYC)."]}